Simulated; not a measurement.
{"formula": "TaN", "space_group": "Fm-3m", "property": "shifts of the vibrations at Γ with pressure", "method": {"name": "harmonic modes at Γ, from force constants by perturbation theory in r²SCAN, in cells with 2% less and more volume, with the shape and atoms relaxed", "program": "The DFT code, with our own scripts for the modes and their slopes", "known_error": "In our only test on a metal, Sb, the slope was nearly twice the measured one, while in 14 insulators without moments, half of 62 measured slopes, all under 10 cm⁻¹ per GPa, were met within 0.4."}, "notes": ["A Grüneisen parameter is −d ln ν/d ln V, and a slope is that times the frequency over the bulk modulus, both at zero pressure and 0 K.", "In our tests, two codes' Grüneisen parameters differed by up to 0.15 for lines above 170 cm⁻¹, and mostly by up to 0.4 for those from 90 to 150, and none under 90 was compared.", "The k-points can move a metal's low modes far: in our tests a denser mesh raised one by half in one metal, and made a large imaginary one real in another.", "The values leave out spin–orbit coupling."], "caution": "Some of these results are doubtful; see the notes after them.", "values": {"highest_mode_slope_cm-1_per_GPa": 3.7, "highest_mode_gruneisen_parameter": 3.3, "least_gruneisen_parameter_of_modes_from_50_cm-1": 3.3, "modes": [{"frequency_cm-1": 392, "symmetry": "T1u", "allowed_in": "infrared", "gruneisen_parameter": 3.3, "slope_cm-1_per_GPa": 3.7, "kinetic_energy_and_motion": "N 93%"}], "bulk_modulus_GPa": 352}, "measured": ["Measured on TaN (phase not stated): bulk modulus 288 GPa.", "Measured on TaN (P-6m2): bulk modulus 351 GPa (powder, in situ high-pressure X-ray diffraction)."], "structure": {"cell": {"a": 4.396}, "sites": [["Ta", "4a", 0, 0, 0], ["N", "4b", 0.5, 0.5, 0.5]], "relaxed_in": "r²SCAN", "starting_structure": "a calculated one from the Materials Project"}, "ground_state": {"method": "r²SCAN", "program": "dft", "energy_above_hull_meV_per_atom": 397, "magnetic_order": "none"}, "notes_on_the_results": {"notes": ["If it's really a metal, free electrons largely hide the infrared lines.", "Its harmonic spectrum, by frozen waves, has a mode of 313i cm⁻¹ at X, so the crystal may distort at 0 K, and all of this is for the undistorted structure.", "The remaining notes are on the crystal's structure and ground state.", "The crystal lies 397 meV per atom above another structure of this formula, a measured one (COD 2106407) in space group P-62m."]}, "run_times": {"this_property": ["r²SCAN relaxation in a fixed cell, 3 runs (2 atoms, 21×21×21 k-mesh, 1 step): 3 to 4 s each on 4 vCPUs (AMD EPYC), summing to 11 s.", "r²SCAN DFPT Γ-point phonons with their ground state, 3 runs (2 atoms, 21×21×21 k-mesh): 17 to 22 s each on 16 vCPUs, summing to 58 s.", "Together these used 16 vCPU-minutes."]}}